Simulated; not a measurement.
{"formula": "BiAsSe3", "space_group": "P2_1/m", "property": "band gap under pressure", "method": {"name": "r²SCAN+rVV10, from cells of slightly less and more volume with the shape and atoms relaxed, at 0 K", "program": "dft", "known_error": "In our tests of r²SCAN on nine mostly stiff crystals without moments, the gap's dE/d ln V was on average 1.0 eV from the measured one and its dE/dP 7 meV per GPa, though a soft crystal's error per GPa can be many times that."}, "notes": ["The remaining notes are on the crystal's structure and ground state.", "The ground state's two gaps alone don't show whether spin–orbit coupling has inverted the bands.", "Without spin–orbit coupling, the gap in r²SCAN+rVV10 of a compound of Pb, Bi or Po can be far wider than the real one, as it is in PbTe and Bi₂Te₃.", "With spin–orbit coupling a gap in r²SCAN+rVV10 is usually too narrow, unless the bands are inverted, so it needn't be nearer the real one than the gap without."], "caution": "Some of these results are doubtful; see the notes after them.", "values": {"gap_slope_with_pressure_meV_per_GPa": null, "gap_slope_with_log_volume_eV": null, "least_direct_gap_slope_with_log_volume_eV": null, "hydrostatic_bulk_modulus_GPa": 26.1}, "structure": {"cell": {"a": 6.305, "b": 3.93, "c": 10.842, "beta": 96.2}, "sites": [["Bi", "2e", 0.1861, 0.25, 0.1335], ["As", "2e", 0.2596, 0.25, 0.4812], ["Se", "2e", 0.577, 0.25, 0.3692], ["Se", "2e", 0.7568, 0.25, 0.055], ["Se", "2e", 0.9303, 0.25, 0.6738]], "relaxed_in": "r²SCAN+rVV10", "starting_structure": "a calculated one from the Alexandria database"}, "ground_state": {"method": "r²SCAN+rVV10", "program": "dft", "energy_above_hull_meV_per_atom": 66, "band_gap_eV": 0.52, "band_gap_with_spin_orbit_eV": 0.14, "magnetic_order": "none"}, "notes_on_the_results": {"notes": ["With 2% less and more volume (steps of 0.02 in ln V), and the shape and atoms relaxed, the pressure changes by +0.55 and −0.49 GPa, which is a bulk modulus of 26.1 GPa. Each 1% of volume changes a by 1.02%, b by 0.15% and c by −0.14%, and the angles too.", "The r²SCAN+rVV10 gap changes by −75 meV when squeezed and by +92 meV when stretched. Those make no single slope. The squeezed side alone gives a dE/d ln V of 3.73 eV and the stretched side 4.60, and neither counts as a result.", "The least direct gap changes by +6 meV when squeezed and by +11 meV when stretched. Those make no single slope. The squeezed side alone gives a dE/d ln V of −0.31 eV and the stretched side 0.53, and neither counts as a result.", "Its elastic constants didn't settle whether the structure is mechanically stable, and these results are for it with its symmetry kept.", "Spin–orbit coupling more than halves the gap in r²SCAN+rVV10, so these values, which leave it out, may be far off."]}, "run_times": {"this_property": ["r²SCAN+rVV10 relaxation in a fixed cell, 9 runs (10 atoms, 150 k-points): from 21 s to 31 s (both of those: 7 steps) on 16 vCPUs (AMD EPYC), summing to 4.0 min.", "r²SCAN+rVV10 single point with band energies, 3 runs (10 atoms, 80 k-points, bands at 50 k-points): 8 to 11 s each on 16 vCPUs (AMD EPYC), summing to 29 s.", "Together these used 71 vCPU-minutes."]}}